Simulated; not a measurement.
{"formula": "Sc8RhGa2", "space_group": "C2/m", "property": "plasma frequency and Fermi velocity", "method": {"name": "r²SCAN", "program": "The DFT code and BoltzTraP2 26.3.1", "known_error": "In our tests on 28 metals, its plasma frequencies missed the measured ones by 13% in the median and were mostly too high, most of all in the magnets Fe and FeSn, at 1.7 and 2.6 times the measured."}, "notes": ["BoltzTraP2 interpolated the bands from 904 irreducible k-points. The sums over the Fermi surface are at 300 K, without spin–orbit coupling. The plasma frequency is Drude's, unscreened. All electrons are taken to have one mean free path λ, which isn't calculated. Correlations that make electrons heavier are left out.", "These are the figures of the magnetic order that is given, and can change much with that order.", "The remaining notes are on the crystal's structure and ground state.", "r²SCAN can give a metal moments that are too large, or that the real one lacks, and can choose the wrong order."], "structure": {"cell": {"a": 16.1, "b": 4.732, "c": 6.692, "beta": 114.56}, "sites": [["Sc", "4i", 0.0941, 0, 0.4333], ["Sc", "4i", 0.1619, 0, 0.9478], ["Sc", "4i", 0.3039, 0, 0.7133], ["Sc", "4i", 0.4808, 0, 0.2109], ["Rh", "2a", 0, 0, 0], ["Ga", "4i", 0.3271, 0, 0.3235]], "relaxed_in": "r²SCAN", "starting_structure": "a calculated one from the Alexandria database"}, "values": {"plasma_frequency_eV": 1.32, "rms_fermi_velocity_1e5_m_per_s": 1.71, "resistivity_times_mean_free_path_1e-16_ohm_m2": 52.6, "lowest_plasma_frequency_eV": 0.89, "highest_plasma_frequency_eV": 1.54, "resistivity_times_mean_free_path_along_best_axis_1e-16_ohm_m2": 39.0, "resistivity_times_mean_free_path_along_worst_axis_1e-16_ohm_m2": 98.3}, "ground_state": {"method": "r²SCAN", "program": "dft", "energy_above_hull_meV_per_atom": 68, "magnetic_order": "antiferromagnetic"}, "notes_on_the_results": {"notes": ["The plasma frequency is 1.54 eV along b, 1.43 at 5° from c and 0.89 at 5° from the normal to the bc plane, with a root mean square of 1.32. On their own k-mesh, these sums have 0.48 states per eV and atom at the Fermi level.", "The resistivity times λ is 39.0 × 10⁻¹⁶ Ω m² along b, 47.0 at 6° from c and 98.3 at 6° from the normal to the bc plane, with a harmonic mean of 52.6."]}, "run_times": {"this_property": ["r²SCAN single point with band energies, 8 runs (22 atoms, 192 k-points, spin-polarised): from 2.2 min (bands at 52 k-points) to 4.5 min (bands at 452 k-points) on 16 vCPUs (AMD EPYC), summing to 29 min.", "BoltzTraP2, band interpolation and Boltzmann transport, 4 runs (22 atoms, 26 bands): from 3 s (52 irreducible k-points) to 9 s (904 irreducible k-points) on 4 vCPUs (Intel Xeon), summing to 18 s.", "Together these used 7.7 vCPU-hours."]}}